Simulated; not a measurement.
{"formula": "Zr5Ga4", "space_group": "P6_3/mcm", "property": "magnetic ground state among collinear orders", "method": {"name": "r²SCAN", "program": "dft", "known_error": "On metals with no moment on V to Ni or in an f shell in our tests, it told rightly whether a magnet has a net moment or is an antiferromagnet in 4 of 7, gave moments to 7 of 18 that have no magnetic order, and made weak magnets' moments several times too large. Its competing phases and elements may have used one too. Put on one zero, their energies agreed within 0.13 meV per atom in nine of ten, but about one magnetic run in fifty ended in another state."}, "notes": ["The moments are spins alone, and a site's is that within a sphere whose radius is about 0.4 of its atom's shortest bond.", "A label such as Zr1 counts that element's sites, in the structure's order."], "caution": "Some of these results are doubtful; see the notes after them.", "values": {"magnetic_order": "antiferromagnetic", "kind_of_order_is_decided_in_this_method": true, "net_moment_μB_per_formula_unit": 0.0, "site_moments_μB": {"Zr1": [0.22, -0.22]}, "list_of_orders": [{"order": "the ground state's order (spins opposed in half of the Zr1–Zr1 pairs at 2.87 Å and all at 4.84 Å)", "energy_meV_per_magnetic_atom": -5.7}, {"order": "spins opposed in half of the Zr1–Zr1 pairs at 2.87 Å and 2/3 at 4.84 Å", "energy_meV_per_magnetic_atom": -3.3}, {"order": "spins opposed in half of the Zr1–Zr1 pairs at 2.87 Å and 1/3 at 4.84 Å", "energy_meV_per_magnetic_atom": -1.9}, {"order": "spins opposed in half of the Zr1–Zr1 pairs at 2.87 Å and none at 4.84 Å", "energy_meV_per_magnetic_atom": -1.0}, {"order": "no moments", "energy_meV_per_magnetic_atom": 0}]}, "structure": {"cell": {"a": 8.378, "c": 5.759}, "sites": [["Zr", "4d", "1/3", "2/3", 0], ["Zr", "6g", 0.2746, 0, 0.25], ["Ga", "2b", 0, 0, 0], ["Ga", "6g", 0.6206, 0, 0.25]], "relaxed_in": "r²SCAN", "starting_structure": "a calculated one from the Materials Project"}, "ground_state": {"method": "r²SCAN", "program": "dft", "energy_above_hull_meV_per_atom": 49}, "notes_on_the_results": {"notes": ["By their coarse meshes of k-points, the list's energies can be several meV off.", "Spins are opposed in half of the Zr1–Zr1 pairs at 2.88 Å. Only some starts reach its moments, and DFT often gives such a metal moments that the real one lacks, so this one's may not be real.", "This is the lowest state found from 15 collinear starts. The list's distances and energies, per magnetic atom, are from rougher runs with fewer k-points, on the structure relaxed from parallel spins. With the two compared states relaxed and with the full k-points, this state lies 6.6 meV per magnetic atom below the state without moments. The atoms that count as magnetic here are 2/5 of the Zr."]}}